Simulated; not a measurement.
{"material": "amorphous Fe₆₇Ti₁₉Zr₁₄", "nominal_atomic_percent": {"Fe": 67.0, "Ti": 19.0, "Zr": 14.0}, "how_its_cells_were_made": "The learned potential PET-OMat-S 1.0 cooled 4 melts of about 100 atoms (starting temperature 1600 to 1700 K) at 12 to 39 K/ps, with its pressure corrected to DFT's, to 45% of their starting temperature, and then to 300 K in a few ps. VASP, in r²SCAN at one k-point, with collinear spin from a ferromagnetic start, then relaxed each glass's atoms and volume at 0 K. So fast a quench leaves more disorder than a real glass has, and the composition may really crystallise or unmix.", "cell": "Number 1 of 4. One cell's values scatter about the glass's.", "atoms_in_the_cell": {"Fe": 67, "Ti": 19, "Zr": 14}, "structure": {"method": "A learned potential's quench, relaxed in r²SCAN by VASP.", "cubic_cell_side_angstrom": 11.253, "positions_angstrom": {"Fe": [[9.95, 10.92, 1.28], [7.06, 1.41, 3.42], [2.4, 9.53, 11.21], [5.67, 1.92, 8.21], [3.87, 5.45, 10.83], [4.71, 7.77, 3.49], [10.26, 8.77, 5.56], [1.01, 10.45, 2.02], [2.43, 7.22, 9.79], [5.43, 0.22, 6.59], [2.16, 3.87, 0.3], [9.39, 6.96, 6.87], [6.13, 3.84, 9.85], [3.09, 0.21, 5.75], [10.58, 6.38, 1.62], [7.83, 3.28, 7.78], [10.01, 11.0, 6.69], [0.8, 10.42, 4.49], [5.48, 3.38, 2.97], [1.27, 8.04, 5.0], [9.75, 1.78, 8.37], [3.55, 9.89, 2.05], [6.04, 6.31, 10.24], [4.7, 10.43, 11.18], [4.54, 1.7, 4.42], [6.49, 7.15, 1.65], [6.04, 10.72, 9.04], [9.18, 1.77, 2.43], [1.89, 5.48, 4.57], [0.15, 11.23, 8.66], [4.57, 3.31, 0.63], [2.42, 2.92, 4.86], [1.52, 6.2, 0.43], [8.49, 6.05, 2.68], [5.27, 1.43, 10.56], [0.24, 2.47, 1.09], [2.27, 4.35, 6.96], [5.56, 4.26, 7.31], [0.25, 4.03, 5.33], [5.91, 9.43, 1.91], [7.73, 0.77, 7.45], [10.48, 8.57, 2.96], [2.99, 9.48, 4.36], [0.49, 11.23, 10.95], [7.11, 2.53, 0.91], [1.51, 5.05, 9.3], [7.78, 3.71, 3.31], [2.84, 0.51, 3.32], [10.71, 6.6, 9.41], [3.09, 2.94, 2.61], [5.98, 7.71, 8.26], [9.25, 4.05, 1.24], [5.96, 6.65, 6.05], [3.86, 2.35, 6.71], [10.06, 4.07, 3.42], [1.48, 9.23, 9.0], [8.56, 3.93, 10.11], [7.57, 11.19, 5.25], [7.53, 1.64, 9.7], [8.59, 7.89, 9.32], [6.17, 5.73, 3.73], [1.23, 9.93, 6.73], [3.44, 6.9, 5.38], [7.72, 10.53, 2.79], [10.5, 8.82, 8.03], [10.99, 4.6, 10.96], [4.22, 8.74, 9.51]], "Ti": [[9.72, 10.79, 3.95], [4.33, 4.53, 5.04], [5.09, 0.95, 1.96], [4.18, 7.79, 0.64], [10.6, 6.39, 4.46], [9.58, 1.8, 11.07], [8.09, 5.12, 5.48], [8.64, 6.29, 11.15], [7.59, 5.82, 8.3], [0.73, 2.43, 9.71], [6.62, 8.7, 10.66], [8.58, 8.73, 1.36], [6.41, 2.57, 5.69], [7.29, 0.05, 0.5], [6.58, 4.85, 1.13], [4.11, 6.06, 8.18], [5.31, 10.39, 4.24], [3.81, 5.37, 2.22], [0.97, 4.58, 2.43]], "Zr": [[7.66, 8.11, 4.21], [11.18, 8.54, 11.21], [2.65, 1.12, 0.51], [4.03, 8.97, 6.85], [10.42, 4.41, 7.81], [3.22, 0.15, 8.71], [7.69, 9.24, 7.06], [1.14, 6.9, 7.21], [9.05, 10.49, 9.64], [1.0, 1.66, 6.77], [3.51, 3.21, 9.26], [1.79, 7.71, 2.58], [9.28, 2.27, 5.49], [0.45, 1.73, 3.56]]}}, "density": {"method": "The volume that VASP's r²SCAN gave after the learned potential's quench.", "known_error": "Against 31 measured amorphous metals it was 3% high on average, and its root-mean-square error in a change was 9%.", "g_per_cm3": 6.91}}